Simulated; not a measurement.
{"formula": "Sc2Au2Zn3", "space_group": "C2/m", "property": "relaxed structure and formation energy", "method": {"name": "r²SCAN", "program": "our DFT code", "known_error": "On alloys and other crystals with few anions or none in our tests, it missed measured formation enthalpies by 0.05 eV per atom and volumes by 1.5% on average. Its competing phases and elements may have used any of our builds. Put on one zero, their energies agreed within 0.13 meV per atom in nine of ten, but about one magnetic run in fifty ended in another state."}, "notes": ["A learned potential took the relaxation's first steps, and DFT finished it. No distortion of lower symmetry was looked for, except any that an order of spins or orbitals brings, so the crystal may be unstable against one.", "The values with spin–orbit coupling rest on a further run, with no atom moved. All the others leave it out. In our tests on six compounds, our DFT code and VASP differed by 0.01 eV per atom on average in the coupling's effect on the formation energy.", "The hull is built from a list of measured and predicted phases of these elements, in the same method. Most of those were relaxed by a learned potential and then loosely by DFT, which in a few left the potential's cell as it was.", "In our tests the cohesive energies of 22 transition metals missed by 0.4 eV per atom on average, and a compound carries its elements' errors in proportion.", "The states at the Fermi level are averaged over about 0.1 eV.", "A label such as Zn1 counts that element's sites, in the structure's order.", "The formation energy is relative to hcp Sc (ferromagnetic in r²SCAN, unlike the real metal; the moments lower that metal by about 40 meV per Sc atom), fcc Au and hcp Zn.", "Our list of phases has no other structure of this formula, so none was compared."], "values": {"formation_energy_eV_per_atom": -0.57, "energy_above_hull_meV_per_atom": 17, "cohesive_energy_eV_per_atom": 3.33, "band_gap_eV": 0.0, "states_at_fermi_level_per_eV_per_atom": 0.5, "unenhanced_sommerfeld_coefficient_mJ_per_K2_per_mol_of_atoms": 1.18, "density_g_per_cm3": 9.19, "volume_Å3_per_atom": 17.54, "magnetic_order": "none", "formation_energy_with_spin_orbit_eV_per_atom": -0.595, "band_gap_with_spin_orbit_eV": 0.0, "states_at_fermi_level_with_spin_orbit_per_eV_per_atom": 0.48, "dimensions_of_bonding": 3, "is_polar": false, "nearest_neighbours_Å": {"Zn–Zn": 2.45, "Au–Zn": 2.61, "Sc–Au": 2.84}, "neighbours": {"Sc": "4 Au (1 at 2.84, 2 at 2.86 and 1 at 2.88 Å), 8 Zn at 2.97 to 3.22 Å and 3 Sc (1 at 3.55 and 2 at 3.67 Å) [1 more Au at 3.53 Å]", "Au": "5 Zn (1 at 2.61, 2 at 2.69 and 2 at 2.70 Å) and 4 Sc (1 at 2.84, 2 at 2.86 and 1 at 2.88 Å)", "Zn1": "2 Zn at 2.57 Å, 4 Au at 2.70 Å and 6 Sc (2 at 3.15 and 4 at 3.22 Å)", "Zn2": "2 Zn at 2.45 and 2.57 Å, 3 Au (1 at 2.61 and 2 at 2.69 Å) and 5 Sc (2 at 2.97, 1 at 3.01 and 2 at 3.15 Å)"}, "shortest_distances_of_other_pairs_Å": {"Au–Au": 3.2}, "lowest_mixture_of_other_formulas": [{"formula": "ScAuZn", "space_group": "P-62m", "share_of_atoms": 0.725, "formation_energy_eV_per_atom": -0.669, "structure_is_from": "OQMD"}, {"formula": "Sc2Zn17", "space_group": "R-3m", "share_of_atoms": 0.209, "formation_energy_eV_per_atom": -0.212, "structure_is_by_analogy": true}, {"formula": "ScAu2", "space_group": "I4/mmm", "share_of_atoms": 0.066, "formation_energy_eV_per_atom": -0.874, "structure_is_from": "the Materials Project"}], "energy_above_that_mixture_meV_per_atom": 17}, "structure": {"cell": {"a": 9.465, "b": 4.344, "c": 6.367, "beta": 110.25}, "sites": [["Sc", "4i", 0.3531, 0, 0.2357], ["Au", "4i", 0.3482, 0, 0.787], ["Zn", "2a", 0, 0, 0], ["Zn", "4i", 0.1054, 0, 0.43]], "relaxed_in": "r²SCAN", "before_relaxation": {"source": "a calculated one from the Alexandria database", "space_group": "C2/m", "cell": {"a": 9.418, "b": 4.405, "c": 6.469, "beta": 109.74}, "sites": [["Sc", "4i", 0.3554, 0, 0.2363], ["Au", "4i", 0.3454, 0, 0.7892], ["Zn", "2a", 0, 0, 0], ["Zn", "4i", 0.1059, 0, 0.4282]]}}, "notes_on_the_results": {"notes": ["No lower state came from starting with parallel or opposed spins."]}, "run_times": {"relaxation_and_ground_state": ["The learned potential PET-MAD, first guess at the structure, which DFT may not use (7 atoms): 14 s on 4 vCPUs (AMD EPYC).", "Our DFT code, r²SCAN single point, 7 runs (7 atoms): from 14 s (72 k-points, spin-polarised) to 31 s (288 k-points, spin-polarised, light settings) on 4 vCPUs (Intel Xeon), summing to 2.5 min.", "Our DFT code, r²SCAN single point, 5 runs: from 7 s (7 atoms, 784 k-points) to 30 s (14 atoms, 144 k-points, spin-polarised, light settings) on 16 vCPUs, summing to 79 s.", "Our DFT code, r²SCAN relaxation, 2 runs (7 atoms): 13 s (324 k-points, 6 steps) and 20 s (784 k-points, 4 steps) on 16 vCPUs (Intel Xeon).", "Our DFT code, r²SCAN single point with band energies (7 atoms, 400 k-points, bands at 482 k-points): 17 s on 16 vCPUs (Intel Xeon).", "Our DFT code, r²SCAN single point with density of states (7 atoms, 196 k-points, 1,568-point k-mesh for the density of states): 9 s on 16 vCPUs (Intel Xeon).", "Our DFT code, r²SCAN+SOC single point with density of states (7 atoms, 196 k-points, 1,568-point k-mesh for the density of states): 33 s on 16 vCPUs (Intel Xeon).", "Together these used 57 vCPU-minutes."]}}